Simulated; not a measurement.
{"formula": "Tl2PmSmSe4", "space_group": "P2/m", "property": "effective masses", "method": {"name": "r²SCAN+rVV10 without spin–orbit coupling or phonons, as the bare bands' conductivity masses, averaged over each edge's carriers at 300 K", "program": "Our DFT code and BoltzTraP2 26.3.1", "known_error": "We have no test with 4f electrons in the core, and in our tests against HSE06 with spin–orbit coupling, r²SCAN's mean masses were 8% off for the electrons of 12 semiconductors and 13% off for the holes of nine, which were mostly too light."}, "notes": ["A carrier's mass is the harmonic mean over directions.", "The distance to the next band is the least at one k-point, among the states within 0.1 eV of the edge.", "Spin–orbit coupling on its heavy atoms can change the masses markedly.", "Real 4f levels, which are left out, can lie within the gap, and then take the place of a band edge.", "Coordinates of k are in the reciprocal axes of the conventional cell.", "The remaining notes are on the crystal's structure and ground state.", "Pm and Sm are calculated as trivalent, with their 4f electrons held in the core, so those moments and levels are left out. Their PAW files are pslibrary's, regenerated with an added f projector that was set by agreement with VASP.", "Sm's empty 4f level may really lie below the conduction band, and narrow the gap.", "The gap in r²SCAN+rVV10 is typically 20 to 30% too narrow, by our tests.", "The ground state's values with spin–orbit coupling are our DFT code's without it, plus the changes that VASP finds in r²SCAN, since our DFT code can't add it with our PAW files that hold 4f electrons in the core."], "structure": {"cell": {"a": 7.33, "b": 4.232, "c": 8.055, "beta": 107.65}, "sites": [["Tl", "1a", 0, 0, 0], ["Tl", "1e", 0.5, 0.5, 0], ["Pm", "1f", 0, 0.5, 0.5], ["Sm", "1g", 0.5, 0, 0.5], ["Se", "2m", 0.2387, 0, 0.7117], ["Se", "2n", 0.2645, 0.5, 0.289]], "relaxed_in": "r²SCAN+rVV10", "starting_structure": "a calculated one from the Alexandria database"}, "values": {"electron_mass_mₑ": 0.79, "electron_masses_by_direction_mₑ": {"along b": 0.55, "along a": 0.56, "normal to the ab plane": 5.3}, "electron_density_of_states_mass_mₑ": 1.9, "effective_density_of_conduction_states_at_300_K_per_cm3": 6.3e+19, "conduction_bottom_at": "zone-boundary point k = (0.5, 0.5, −0.5)", "distance_to_the_next_conduction_band_eV": 0.02, "hole_mass_mₑ": 0.28, "hole_masses_by_direction_mₑ": {"normal to the ab plane": 0.18, "along a": 0.39, "along b": 0.39}, "hole_density_of_states_mass_mₑ": 0.29, "effective_density_of_valence_states_at_300_K_per_cm3": 4e+18, "valence_top_at": "zone-boundary point k = (0, 0, 0.5)", "distance_to_the_next_valence_band_eV": 0.83}, "ground_state": {"method": "r²SCAN+rVV10", "program": "our DFT code", "energy_above_hull_meV_per_atom": 0, "magnetic_order_without_4f_moments": "none"}, "run_times": {"this_property": ["Our DFT code, r²SCAN+rVV10 single point with band energies (8 atoms, 36 k-points, bands at 64 k-points): 34 s on 4 vCPUs (Intel Xeon).", "Our DFT code, r²SCAN+rVV10 single point with band energies, 5 runs (8 atoms, 36 k-points): from 8 s (bands at 320 k-points) to 20 s (bands at 279 k-points) on 16 vCPUs, summing to 59 s.", "BoltzTraP2, band interpolation and Boltzmann transport (8 atoms, 3 bands, 683 irreducible k-points): 34 s on 4 vCPUs (AMD EPYC).", "Together these used 20 vCPU-minutes."]}}